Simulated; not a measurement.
{"formula": "MgRh2Sn", "space_group": "P4/mmm", "property": "electric field gradients and quadrupole couplings", "method": {"name": "r²SCAN", "program": "dft", "known_error": "In our tests on 74 crystals, 83 quadrupole couplings of various elements lay typically 10% from the measured ones, and within 25% four times in five, though small ones can be far off."}, "notes": ["The gradients are for atoms at rest. Vzz is the tensor's principal value of largest size. A coupling is the size of eQVzz/h, for the isotope's tabulated quadrupole moment Q (Stone, IAEA, INDC(NDS)-0833, 2021).", "Spin–orbit coupling is left out, which can move the gradients at and beside Sn. In our tests it moved some heavy elements' by next to nothing, and Bi's in Bi₂Se₃ by over half."], "caution": "Some of these results are doubtful; see the notes after them.", "values": {"sites": {"Mg": {"Vzz_1e21_V_per_m2": -0.68, "asymmetry": 0.0, "Vzz_axis": "along c", "isotope": "25Mg", "quadrupole_coupling_size_MHz": 3.29, "highest_NQR_line_MHz": 0.986}, "Rh": {"Vzz_1e21_V_per_m2": 2.83, "asymmetry": 0.54}, "Sn": {"Vzz_1e21_V_per_m2": 4.64, "asymmetry": 0.0}}}, "structure": {"cell": {"a": 4.354, "c": 3.285}, "sites": [["Mg", "1a", 0, 0, 0], ["Rh", "2e", 0, 0.5, 0.5], ["Sn", "1c", 0.5, 0.5, 0]], "relaxed_in": "r²SCAN", "starting_structure": "a calculated one from the Open Quantum Materials Database"}, "ground_state": {"method": "r²SCAN", "program": "dft", "energy_above_hull_meV_per_atom": 32, "magnetic_order": "none"}, "notes_on_the_results": {"notes": ["At Rh and Sn, a coarser mesh of k-points may change the gradient by up to a quarter, or by 0.04 × 10²¹ V/m² where it is small.", "The remaining notes are on the crystal's structure and ground state.", "The crystal lies 32 meV per atom above another structure of this formula, one from the Materials Project in space group Fm-3m."]}, "run_times": {"this_property": ["r²SCAN single point with electric field gradients (4 atoms, 15,552 k-points): 11 s on 16 vCPUs (AMD EPYC).", "r²SCAN single point with electric field gradients (4 atoms, 6,084 k-points): 37 s on 4 vCPUs (Intel Xeon).", "Together these used 5.4 vCPU-minutes."]}}